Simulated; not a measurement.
{"formula": "SrPdUO6", "space_group": "P-31c", "property": "refractive index and optical absorption", "method": {"name": "r²SCAN by independent particles, moved to HSE06's gap, without excitons, local fields, phonons or spin–orbit coupling", "program": "dft", "known_error": "In our tests on 54 crystals with direct gaps over 1.2 eV, it missed the refractive index measured below the gap by 3% on average, while Abbe numbers were about a quarter too high, and absorption near the edge was often only half the measured."}, "notes": ["With an empty 5f shell, the real absorption can begin far under HSE06's gap. UO₃'s begins about 1 eV under it (Wei et al., Chem. Sci. 16, 6744, 2025), and uranyl salts absorb from 2.5 eV (Skrodzki et al., Sci. Rep. 8, 11629, 2018), though our HSE06 gives UO₂F₂ a gap of 5.0 eV. If p, d or f levels of uranium form a band edge, spin–orbit coupling mixes them, which can brighten a weak or forbidden transition, though not one that parity forbids. r²SCAN misplaces the f levels of uranium, so the transitions from or to them are unreliable.", "If this gap lies between the filled and the empty d levels of Pd, excitations within that shell can absorb light far below it.", "The onsets share the error of HSE06's gap. In our three tests on gaps that end in an empty f level, HSE06 without spin–orbit coupling lay 0 to 1.1 eV above the measured optical gap.", "The remaining notes are on the crystal's structure and ground state.", "Where empty 5f levels set the gap, that in r²SCAN can be far narrower than a hybrid functional's, and we haven't tested it against measurement.", "With spin–orbit coupling a gap in r²SCAN is usually too narrow, so it needn't be nearer the real one than the gap without."], "caution": "Some of these results are doubtful; see the notes after them.", "values": {"refractive_index_at_long_wavelengths": 2.2, "electronic_permittivity": 4.83, "refractive_index_at_589_nm": 2.3, "refractive_index_at_589_nm_by_polarisation": {"across c": 2.4, "along c": 2.11}, "birefringence_at_long_wavelengths": 0.24, "birefringence_at_589_nm": 0.289, "abbe_number": 14, "onset_of_direct_absorption_at_1_per_μm_eV": 3.1, "onset_above_band_gap_eV": 0.02, "onset_of_direct_absorption_at_10_per_μm_eV": 3.93, "direct_absorption_at_589_nm_per_μm": 0, "efficiency_of_an_ideal_solar_cell_0.5_μm_thick_by_direct_absorption_percent": 3.4}, "structure": {"cell": {"a": 5.368, "c": 10.881}, "sites": [["Sr", "2b", 0, 0, 0], ["Pd", "2c", "1/3", "2/3", 0.25], ["U", "2d", "2/3", "1/3", 0.25], ["O", "12i", 0.0105, 0.3682, 0.1472]], "relaxed_in": "r²SCAN", "starting_structure": "a calculated one from the Alexandria database"}, "ground_state": {"method": "r²SCAN", "program": "dft", "energy_above_hull_meV_per_atom": 60, "magnetic_order": "none"}, "notes_on_the_results": {"notes": ["Every transition is moved up by 1.35 eV, which makes the least direct gap 3.08 eV, as in HSE06. That is also its band gap.", "The transition across r²SCAN's least direct gap, at Γ, is weak: its Kane energy 2|p|²/m is 0.08 eV, as a mean over polarisations (0.08 across c and 0.07 along c). Several states lie at each end, and the Kane energy is summed over those at one end. The first transition at that point whose mean Kane energy is 1 eV or more lies 2.07 eV higher.", "Up to 10 eV, the mean ε₂, smoothed by 0.1 eV, has 5 peaks, of which the lowest in energy and the most prominent are 2.7 at 4.1 eV, 7.4 at 6.1 eV, 5.6 at 7.1 eV and 3.3 at 9.0 eV.", "Sunlight (AM1.5G) offers 1.4 mA/cm² above the band gap of 3.08 eV, of which a film 500 nm thick on a mirror, with no reflection at its front, absorbs 1.3. With only the radiative loss of a perfect absorber with that gap, a film's efficiency would be 3.4%.", "Spin–orbit coupling, which is left out, narrows the least direct gap by 0.21 eV, and may move the onsets by as much."]}, "run_times": {"this_property": ["HSE06 single point with band energies (18 atoms, 48 k-points, bands at 2 k-points): 56 s on 16 vCPUs (Intel Xeon).", "r²SCAN single point with independent-particle optics (18 atoms, 75 k-points, 179 bands, k·p interpolation between the k-points): 1.9 min on 4 vCPUs (Intel Xeon).", "r²SCAN single point with independent-particle optics (18 atoms, 75 k-points, 1 k-point for the optics, 71 empty bands): 38 s on 4 vCPUs (Intel Xeon).", "Together these used 25 vCPU-minutes."]}}